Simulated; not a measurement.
{"formula": "ZrMoSi", "space_group": "Pmmn", "property": "orbital make-up of the electronic states", "method": {"name": "r²SCAN, with Löwdin's projections of the states", "program": "our DFT code", "known_error": "In our tests on 61 crystals, our DFT code and VASP agreed within 0.05 eV on a centre and 1 point on a share nine times in ten, but another choice of orbitals often changes a share by 10 to 60% of itself, and typically moves a centre by 0.1 eV, or by 0.3 for an early metal's d and 0.7 for a metal's p."}, "notes": ["Our DFT code projects the states on free atoms' orbitals, made orthogonal by Löwdin's method, and our own script averages over energy, so counts and shares are approximate.", "A shell's centre is the mean energy of the middle 80% of its filled states, over all its element's atoms, and its marks are the means around their 10% and 90% points. Its count includes its share of the bonds, so a formally empty shell has one too.", "Energies are from the Fermi level, and states are counted down to −17 eV. A shell may have gaps between its marks, so its centre is a mean and needn't be a level. Weight in a distant band can pull a mark far out, and the centre too.", "Densities of states are of both spins, and are converged to about 5%, except beside narrow peaks and in dips. Those at the Fermi level are averaged over about 0.1 eV, so beside a steep edge they take in its tail.", "The rest of the states lies in shells that aren't named, such as most elements' outer s, or in no orbital, as between the atoms. Most metals' empty p shells aren't projected on, so their neighbours' counts and shares take in part of that weight."], "caution": "The crystal's structure or ground state is in some doubt; see the notes after the results.", "structure": {"origin_choice": 2, "cell": {"a": 3.459, "b": 4.083, "c": 7.243}, "sites": [["Zr", "2a", 0.25, 0.25, 0.1445], ["Mo", "2b", 0.25, 0.75, 0.5074], ["Si", "2a", 0.25, 0.25, 0.7559]], "relaxed_in": "r²SCAN", "starting_structure": "a calculated one from the Alexandria database"}, "values": {"filled_shells": {"Zr 4d": {"electrons_per_atom": 3.2, "centre_eV": -2.22, "lower_mark_eV": -5.7, "upper_mark_eV": -0.6}, "Mo 4d": {"electrons_per_atom": 5.3, "centre_eV": -2.97, "lower_mark_eV": -5.6, "upper_mark_eV": -1.0}, "Si 3p": {"electrons_per_atom": 2.9, "centre_eV": -3.46, "lower_mark_eV": -5.2, "upper_mark_eV": -1.6}}, "states_at_the_fermi_level_per_eV_per_atom": 0.49, "mean_states_per_eV_per_atom_in_ranges_from_the_fermi_level": {"−1.5 to 0 eV": 0.58, "−0.3 to 0 eV": 0.44, "0 to 0.3 eV": 0.59, "0 to 1.5 eV": 0.7}, "shares_at_the_fermi_level_percent": {"Mo 4d": 44, "Zr 4d": 40, "Si 3p": 10, "the rest": 6}, "states_at_the_fermi_level_per_eV_per_atom_of_its_element": {"Zr 4d": 0.59, "Mo 4d": 0.64, "Si 3p": 0.15}}, "ground_state": {"method": "r²SCAN", "program": "our DFT code", "energy_above_hull_meV_per_atom": 77, "magnetic_order": "none"}, "notes_on_the_results": {"notes": ["Within 1.5 eV of the Fermi level the density of states, per eV and atom and averaged over about 0.1 eV, is highest (1.21) at the upper end of that range. Within 1.5 eV of the Fermi level it is lowest (0.36) at −0.50 eV.", "The remaining notes are on the crystal's structure and ground state.", "The crystal lies 77 meV per atom above another structure of this formula, one from the Materials Project in space group Pnma."]}, "run_times": {"this_property": ["Our DFT code, r²SCAN single point with density of states (6 atoms, 450 k-points, 2,736-point k-mesh for the density of states): 19 s on 16 vCPUs (Intel Xeon)."]}}